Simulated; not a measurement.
{"formula": "Mg3(SO4)2(OH)2", "space_group": "P4_32_12", "property": "spin–orbit splittings at the band edges", "method": {"name": "r²SCAN with spin–orbit coupling", "program": "dft", "known_error": "In our tests on 11 semiconductors with no atom heavier than tellurium, r²SCAN's split-off energies were typically 5% under the measured ones (in Carrier and Wei, arXiv:cond-mat/0403409), while its gaps are usually too narrow, and its spin splittings have had only one test against measurement (Sakano et al., arXiv:1205.3005)."}, "notes": ["The bands, and so the gap, were made self-consistent with spin–orbit coupling, with no atom moved.", "The remaining notes are on the crystal's structure and ground state.", "The gap in r²SCAN is typically 20 to 30% too narrow, by our tests."], "caution": "The crystal's structure or ground state is in some doubt; see the notes after the results.", "structure": {"cell": {"a": 7.457, "c": 12.91}, "sites": [["Mg", "4a", 0.1236, 0.1236, 0], ["Mg", "8b", 0.1018, 0.3564, 0.7563], ["H", "8b", 0.1023, 0.821, 0.3592], ["S", "8b", 0.0023, 0.7494, 0.8726], ["O", "8b", 0.0115, 0.7426, 0.3876], ["O", "8b", 0.1082, 0.1388, 0.3052], ["O", "8b", 0.1108, 0.3579, 0.4413], ["O", "8b", 0.118, 0.6276, 0.8101], ["O", "8b", 0.1243, 0.8666, 0.9336]], "relaxed_in": "r²SCAN", "starting_structure": "a measured one from the Crystallography Open Database"}, "values": {"r²SCAN_gap_without_the_coupling_eV": 6.56, "r²SCAN_gap_with_the_coupling_eV": 6.56, "valence_top_at": "M", "conduction_bottom_at": "Γ", "valence_spin_splitting_meV": 0, "conduction_spin_splitting_meV": 0, "conduction_spin_splitting_coefficient_α_eV_Å": "under 0.05"}, "ground_state": {"method": "r²SCAN", "program": "dft", "energy_above_hull_meV_per_atom": 0, "magnetic_order": "none"}, "notes_on_the_results": {"notes": ["Without the coupling, neither edge is a threefold level that lies clear of the other bands, so no split-off energy is given.", "Spins at the valence edge: the band's two branches lie within 1 meV of each other. At M the level is fourfold, or nearly, so no one linear coefficient describes it.", "Spins at the conduction edge: the band's two branches lie within 1 meV of each other. Near Γ they have no splitting that is linear in k, or one with a coefficient under 0.05 eV Å.", "The remaining notes are on the crystal's structure and ground state.", "Learned potentials relaxed some other structures of this formula and put them higher, and DFT didn't calculate them, so one may still be lower."]}, "run_times": {"this_property": ["r²SCAN+SOC single point with band energies (68 atoms, 18 k-points, with a search for the band edges over many further k-points): 5.3 min on 16 vCPUs (AMD EPYC)."]}}